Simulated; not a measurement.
{"formula": "CsFeHfS3", "space_group": "P-1", "property": "effective masses", "method": {"name": "r²SCAN without spin–orbit coupling or phonons, as the bare bands' conductivity masses, averaged over each edge's carriers at 300 K", "program": "The DFT code and BoltzTraP2 26.3.1", "known_error": "We have no test on magnets or on bands as narrow as its holes', whose masses depend strongly on the functional, and whose real carriers often hop as small polarons."}, "notes": ["A carrier's mass is the harmonic mean over directions.", "The distance to the next band is the least at one k-point, among the states within 0.1 eV of the edge.", "The moments are held in their order, which a real crystal may have lost at 300 K. Another order, even of nearly the same energy, can halve or double a heavy mass.", "Values are capped at 50 mₑ. A heavier mass is only rough, and the interpolation's noise can make it far too light.", "The remaining notes are on the crystal's structure and ground state.", "r²SCAN's large moments can open a gap in a chalcogenide or pnictide of Fe, Co or Ni that is really a metal, as FeSe is, though a real gap may also be over twice as wide.", "r²SCAN can choose the wrong magnetic order, or give one to a crystal that really has none.", "r²SCAN puts the magnetic metals Cr, Fe and Co too low in energy beside many of their compounds, so this crystal's energy above the hull may be too high."], "caution": "Some of these results are doubtful; see the notes after them.", "values": {"electron_mass_mₑ": 1.6, "electron_masses_by_direction_mₑ": {"along a": 0.61, "at 6° from b": 4.4, "at 6° from the normal to the ab plane": 29}, "electron_density_of_states_mass_mₑ": 3.3, "effective_density_of_conduction_states_at_300_K_per_cm3": 1.5e+20, "distance_to_the_next_conduction_band_of_its_spin_eV": 0.14, "hole_mass_mₑ": 10, "hole_masses_by_direction_mₑ": {"at 21° from [111]": 3.8, "at 5° from [1−1−1]": 31, "at 3° from [01−1]": "over 50"}, "hole_density_of_states_mass_mₑ": 7.1, "effective_density_of_valence_states_at_300_K_per_cm3": 4.8e+20, "distance_to_the_next_valence_band_of_its_spin_eV": 0.17}, "structure": {"cell": {"a": 7.489, "b": 9.102, "c": 9.724, "alpha": 116.29, "beta": 90.3, "gamma": 90.2}, "sites": [["Cs", "2i", 0.1234, 0.2685, 0.248], ["Cs", "2i", 0.3763, 0.7315, 0.7544], ["Fe", "2i", 0.1077, 0.4224, 0.9037], ["Fe", "2i", 0.3645, 0.5931, 0.1085], ["Hf", "2i", 0.1255, 0.8106, 0.3381], ["Hf", "2i", 0.3854, 0.1814, 0.6567], ["S", "2i", 0.1255, 0.7171, 0.0487], ["S", "2i", 0.1276, 0.9812, 0.6399], ["S", "2i", 0.1298, 0.3681, 0.6463], ["S", "2i", 0.3732, 0.6319, 0.3614], ["S", "2i", 0.3743, 0.023, 0.3594], ["S", "2i", 0.374, 0.3057, 0.9487]], "relaxed_in": "r²SCAN", "starting_structure": "a calculated one from the Alexandria database"}, "ground_state": {"method": "r²SCAN", "program": "dft", "energy_above_hull_meV_per_atom": 23, "magnetic_order": "antiferromagnetic"}, "notes_on_the_results": {"notes": ["Holes: 3.78 mₑ at 21° from [111], 31.2 at 5° from [1−1−1] and 300 at 3° from [01−1], with a harmonic mean of 10.0. Their density-of-states mass, with all bands and valleys, is 7.11 mₑ. At the edge's own wavevector, the next band of its spin lies 0.30 eV lower. Among the states within 0.1 eV of the edge, that vertical distance falls to about 0.17 eV.", "The gap of these bands, 0.40 eV, is well under HSE06's, 0.89, but HSE06 can overstate the gaps of such compounds, so either may be the nearer.", "The real crystal may be a metal, without these band edges.", "The magnetic cell is twice as large as the crystal's primitive cell. That folds the bands, so the next band can be the same one, brought from another wavevector.", "The remaining notes are on the crystal's structure and ground state.", "The crystal's relaxation began in space group P2_1/m with 12 atoms in the primitive cell, and didn't keep that symmetry."]}, "run_times": {"this_property": ["r²SCAN single point with band energies, 7 runs (48 atoms, 36 k-points, spin-polarised): from 2.3 min (bands at 31 k-points) to 16 min (bands at 249 k-points) on 16 vCPUs (Intel Xeon), summing to 72 min.", "BoltzTraP2, band interpolation and Boltzmann transport (48 atoms, 22 bands, 506 irreducible k-points): 8 s on 4 vCPUs (AMD EPYC).", "Together these used 19 vCPU-hours."]}}